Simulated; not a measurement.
{"formula": "Tl3Sr2PaO6", "space_group": "C2/m", "property": "Bader charges", "method": {"name": "r²SCAN, with Bader's analysis of the density", "program": "our DFT code", "known_error": "In our tests on over 100 crystals, our DFT code's and VASP's mean charges of an element differed by 0.01 e in the median, and by about 0.3 e at most, in perchlorates, where our DFT code's match a calculation with all the electrons."}, "notes": ["A Bader charge is not an oxidation state: in a salt it's usually smaller, and in an alloy it also counts how the atoms share the space.", "Our own script averages the atoms' charges, and gives any maximum of the density on a bond between two like atoms of a non-metal or metalloid to those atoms.", "The values leave out spin–orbit coupling.", "The remaining notes are on the crystal's structure and ground state.", "Few compounds of Pa have been made, so a missing competing phase is likelier than usual.", "Where empty 5f levels set the gap, that in r²SCAN can be far narrower than a hybrid functional's, and we haven't tested it against measurement.", "With spin–orbit coupling a gap in r²SCAN is usually too narrow, so it needn't be nearer the real one than the gap without."], "values": {"mean_charges_e": {"Tl": 0.63, "Sr": 1.59, "Pa": 2.84, "O": -1.32}, "mean_basin_volumes_Å3": {"Tl": 27.6, "Sr": 17.1, "Pa": 15.7, "O": 15.2}}, "structure": {"cell": {"a": 6.384, "b": 11.02, "c": 6.692, "beta": 107.97}, "sites": [["Tl", "2a", 0, 0, 0], ["Tl", "4g", 0, 0.3371, 0], ["Sr", "4h", 0, 0.1671, 0.5], ["Pa", "2d", 0, 0.5, 0.5], ["O", "4i", 0.2724, 0, 0.6986], ["O", "8j", 0.206, 0.3554, 0.676]], "relaxed_in": "r²SCAN", "starting_structure": "a calculated one from the Alexandria database"}, "ground_state": {"method": "r²SCAN", "program": "our DFT code", "energy_above_hull_meV_per_atom": 58, "magnetic_order": "none"}, "run_times": {"this_property": ["Our DFT code, r²SCAN single point with Bader charges (12 atoms, 192 k-points): 22 s on 4 vCPUs (Intel Xeon)."]}}